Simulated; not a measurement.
{"formula": "GdCl3", "space_group": "P6_3/m", "property": "Mössbauer parameters", "of": {"nucleus": "155Gd"}, "method": {"name": "r²SCAN", "program": "dft", "known_error": "In our tests its isomer shifts missed 17 measured ones by 0.02 mm/s on average, of a range of 0.7."}, "notes": ["The parameters are for atoms at rest. Velocities are for the γ ray of 86.5 keV. The coupling is eQVzz, for the ground level's tabulated quadrupole moment Q of +1270 mb (Stone, IAEA, INDC(NDS)-0833, 2021).", "The isomer shift is against a source in SmPd₃, from the density at the nucleus by a straight line that is fitted to the measured shifts of 17 sites. Thirteen of those sites are in closely related silicides, and none is in an oxide. In our tests on three metals, Vzz was 0.4 to 1.6 times the measured one.", "Spin–orbit coupling is left out, which can move the gradients at and beside Gd. In our tests it moved some heavy elements' by next to nothing, and Bi's in Bi₂Se₃ by over half.", "The gradients are those of the magnetic state, whose order, uneven filling of the orbitals or slight distortion can give a site a gradient or an asymmetry that the structure's symmetry forbids.", "The remaining notes are on the crystal's structure and ground state.", "The gap of a halide in r²SCAN is typically 25 to 35% too narrow, by our tests.", "r²SCAN can choose the wrong magnetic order, or give one to a crystal that really has none."], "caution": "The crystal's structure or ground state is in some doubt; see the notes after the results.", "values": {"sites": {"Gd": {"isomer_shift_mm_per_s": 0.64, "quadrupole_coupling_mm_per_s": -3.09, "Vzz_1e21_V_per_m2": -7.02, "asymmetry": 0, "Vzz_axis": "along c"}}}, "structure": {"cell": {"a": 7.447, "c": 4.09}, "sites": [["Gd", "2c", "1/3", "2/3", 0.25], ["Cl", "6h", 0.392, 0.0893, 0.25]], "relaxed_in": "r²SCAN", "starting_structure": "a measured one from the Crystallography Open Database"}, "ground_state": {"method": "r²SCAN", "program": "dft", "energy_above_hull_meV_per_atom": 0, "magnetic_order": "ferromagnetic", "kind_of_order_is_decided_in_this_method": false}, "notes_on_the_results": {"notes": ["No hyperfine field is given, since in our tests at Eu and Gd its contact part was 3 to 8 times the whole measured field.", "The remaining notes are on the crystal's structure and ground state.", "The magnetic order is undecided, since the lowest states are too close to rank with confidence.", "The gap depends on the order: in r²SCAN and on the same k-points, another state, with opposed spins and no net moment, has a gap that is 0.06 eV wider."]}, "run_times": {"this_property": ["r²SCAN single point with electric field gradients (8 atoms, 250 k-points, spin-polarised): 36 s on 4 vCPUs (AMD EPYC)."]}}